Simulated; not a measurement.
{"formula": "NbPt12Ga3", "space_group": "P4/mmm", "property": "optical response and colour of a metal", "method": {"name": "r²SCAN", "program": "dft", "known_error": "In our tests on 21 metals, its reflectance near 633 nm missed the measured one by 4 percentage points in the median, but by 19 to 28 in copper, TiN and AuAl₂, and in an earlier test by 38 in VN."}, "notes": ["The spectrum is that of independent particles, without local fields or spin–orbit coupling. The free electrons' damping isn't calculated, but taken as 0.1 eV. The transitions between bands are smeared by 0.1 eV, and their lifetimes, which would smooth peaks and dips, are left out.", "A reflectance is a flat surface's at normal incidence, and the colour is that of its mirror reflection in daylight. They and ε are means over polarisations. The film is free-standing and has that mean ε, and the sunlight is AM1.5G. The sphere is far smaller than the wavelength, and a value for a range is a mean over photon energy.", "The lowest plasmon is taken as the first energy at which ε₁ rises through zero with an ε₂ under 2, or under 5 if that zero is sharp."], "structure": {"cell": {"a": 3.933, "c": 15.664}, "sites": [["Nb", "1a", 0, 0, 0], ["Pt", "1c", 0.5, 0.5, 0], ["Pt", "1d", 0.5, 0.5, 0.5], ["Pt", "2h", 0.5, 0.5, 0.2497], ["Pt", "4i", 0, 0.5, 0.1241], ["Pt", "4i", 0, 0.5, 0.376], ["Ga", "1b", 0, 0, 0.5], ["Ga", "2g", 0, 0, 0.2589]], "relaxed_in": "r²SCAN", "starting_structure": "a calculated one from the Alexandria database"}, "values": {"unscreened_plasma_energy_of_free_electrons_eV": 2.8, "least_unscreened_plasma_energy_over_polarisations_eV": 2.59, "polarisation_of_plasmon_and_onset": "across c", "lowest_plasmon_eV": null, "interband_onset_eV": null, "reflectance_percent": {"450 nm": 62, "550 nm": 63, "633 nm": 60, "650 nm": 60}, "permittivity_at_633_nm": {"ε1": 12, "ε2": 37}, "interband_ε2": {"0.5 eV": 24, "0.75 eV": 29, "1 eV": 32, "1.25 eV": 37, "1.5 eV": 32, "2 eV": 37, "3 eV": 22, "5 eV": 7.3}, "colour_CIELAB": {"L*": 83, "a*": -2, "b*": 0, "C*": 2}, "sunlight_absorbed_by_an_opaque_piece_percent": 41, "daylight_through_a_10_nm_film_percent": 10, "width_of_hyperbolic_range_eV": 0.0, "absorption_of_a_small_sphere_in_water_um2_per_um3": {"400 to 700 nm": 8.4, "700 to 1350 nm": 2.6}, "mean_interband_ε2_from_800_to_2500_nm": 31}, "ground_state": {"method": "r²SCAN", "program": "dft", "energy_above_hull_meV_per_atom": 2, "magnetic_order": "none"}, "notes_on_the_results": {"notes": ["The free electrons' plasma energy is 2.80 eV (2.9 across c and 2.6 along c). The plasmon is given for light polarised across c, where the crystal conducts best. That polarisation's ε₁ first rises through zero at 0.47 eV, but with an ε₂ of 35 that is too damped to count as a plasmon. That polarisation has no plasmon up to 24 eV.", "Up to 8 eV, the mean ε₂ of the transitions between bands has a local peak of 40 at 1.8 eV. For light polarised across c, the ε₂ of the transitions between bands is already over 1 at 0.3 eV, the lowest energy that is looked at, so no onset is given.", "The absorption of a small sphere of it in water has no strong, clear peak between 0.5 and 5 eV, but rises to 73 μm² per μm³ by 5 eV. The sphere's plasmon needs ε₁ near −3.5 and a small ε₂.", "From 2.64 eV to 2.89 eV, ε₁ is negative for one polarisation and positive for another, and that is the widest of several such stretches. But to count as hyperbolic it has to be larger in size than ε₂ in both, and no such range is 0.05 eV wide. Within that stretch it comes nearest at 2.72 eV, where ε is −7.5 + 29i across c and 0.32 + 25i along c."]}, "run_times": {"this_property": ["r²SCAN single point with independent-particle optics (16 atoms, 256 k-points, 128-point k-mesh for the optics, 276 bands, k·p interpolation between the k-points): 3.1 min on 4 vCPUs (AMD EPYC)."]}}